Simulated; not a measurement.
{"formula": "CoPdO2", "space_group": "R-3m", "property": "plasma frequency and Fermi velocity", "method": {"name": "r²SCAN+U (U = 2.3 eV on Co)", "program": "The DFT code and BoltzTraP2 26.3.1", "known_error": "In our tests on 28 metals, its plasma frequencies missed the measured ones by 13% in the median and were mostly too high, most of all in the magnets Fe and FeSn, at 1.7 and 2.6 times the measured."}, "notes": ["BoltzTraP2 interpolated the bands from 1513 irreducible k-points. The sums over the Fermi surface are at 300 K, without spin–orbit coupling. The plasma frequency is Drude's, unscreened. All electrons are taken to have one mean free path λ, which isn't calculated. Correlations that make electrons heavier are left out."], "caution": "The crystal's structure or ground state is in some doubt; see the notes after the results.", "structure": {"cell": {"a": 2.829, "c": 17.763}, "sites": [["Co", "3a", 0, 0, 0], ["Pd", "3b", 0, 0, 0.5], ["O", "6c", 0, 0, 0.3877]], "relaxed_in": "r²SCAN+U (U = 2.3 eV on Co)", "starting_structure": "a calculated one from the Materials Project"}, "values": {"plasma_frequency_eV": 3.89, "rms_fermi_velocity_1e5_m_per_s": 7.2, "resistivity_times_mean_free_path_1e-16_ohm_m2": 23.4, "lowest_plasma_frequency_eV": 0.4, "highest_plasma_frequency_eV": 4.76, "resistivity_times_mean_free_path_along_best_axis_1e-16_ohm_m2": 15.6, "resistivity_times_mean_free_path_along_worst_axis_1e-16_ohm_m2": null}, "measured": ["The measured plasma energy is 0.285 eV, along c, at room temperature, from a fit to reflectance spectra, on a single crystal (Macis et al., arXiv:2503.02591, 2025).", "The measured plasma energy is 4.13 eV, in the basal plane, at 295 K, from the optical conductivity, on a single crystal (Homes et al., arXiv:1811.01026, 2018).", "Measured: plasma energy 4.09 eV (single crystal, in the basal plane, Drude fit to the optical conductivity).", "Measured: plasma energy 0.285 eV (single crystal, along c, 295 K, polarized reflectance)."], "ground_state": {"method": "r²SCAN+U", "program": "dft", "energy_above_hull_meV_per_atom": 0, "magnetic_order": "none"}, "notes_on_the_results": {"notes": ["The plasma frequency is 4.76 eV in the ab plane and 0.40 along c, with a root mean square of 3.89.", "The resistivity times λ is 15.6 × 10⁻¹⁶ Ω m² in the ab plane and 2200 along c, with a harmonic mean of 23.4. A product of over 999 isn't given as a value, since it is only rough, and the k-mesh's noise can make it far too low.", "The remaining notes are on the crystal's structure and ground state.", "The crystal comes out as a metal with its U, which suits insulators: a U favours moments, and an order of charges or orbitals that would open a gap can be missed."]}, "run_times": {"this_property": ["r²SCAN+U single point with band energies, 4 runs (4 atoms, 5,776 k-points): from 19 s to 47 s (both of those: bands at 320 k-points) on 4 vCPUs, summing to 1.9 min.", "r²SCAN+U single point with band energies (4 atoms, 5,776 k-points, bands at 1,513 k-points): 9 s on 16 vCPUs (AMD EPYC).", "BoltzTraP2, band interpolation and Boltzmann transport, 3 runs (4 atoms, 1 band): from 7 s (213 irreducible k-points) to 18 s (1,513 irreducible k-points) on 4 vCPUs (AMD EPYC), summing to 33 s.", "Together these used 12 vCPU-minutes."]}}